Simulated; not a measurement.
{"formula": "Cr2AlC", "space_group": "P6_3/mmc", "property": "the elastic constants, and the bulk, shear and Young's moduli, in a hybrid", "method": {"name": "small strains in a hybrid, starting from the crystal as relaxed in r²SCAN0", "program": "dft", "run_in": "r²SCAN0", "in_general": "The crystal is strained slightly along each independent direction, in the hybrid that relaxed it and its own magnetic order. Each cell's atoms are relaxed on a coarse k-mesh, and r²SCAN's change of stress on a fine one corrects for that, except in a magnetic or correlated insulator, or where a strain nearly closes r²SCAN's gap. The moduli are Hill's means at 0 K. The DFT code relaxes the crystal and each strained cell's atoms, and gives the stresses. Our own scripts combine them and fit the constants.", "caveats": ["Those differ slightly, which adds to the error of any difference between the runs, and can by itself fail a check."]}, "caution": "Some of these results are doubtful; see the notes after them.", "values": {"bulk_modulus_in_GPa": null, "shear_modulus_in_GPa": null, "Young's_modulus_in_GPa": null}, "structure": {"cell": {"a": 2.978, "c": 13.337}, "sites": [["Cr", "4f", "1/3", "2/3", 0.5853], ["Al", "2c", "1/3", "2/3", 0.25], ["C", "2a", 0, 0, 0]], "relaxed_in": "r²SCAN0", "starting_structure": "a calculated one from the Materials Project"}, "notes_on_the_results": {"notes": ["There are no reliable elastic constants in r²SCAN0. A strained cell lies 0.8 meV per atom lower than it would if its stress were linear in the strain, so the stresses give no reliable elastic constants. That can happen where a strain lets an open shell's orbitals or spins settle into another state, or where the crystal is near an instability.", "A linear fit to the stresses all the same gives, in GPa, C₁₁ = 237, C₁₂ = 122, C₁₃ = 49.2, C₃₃ = 175, C₄₄ = 59.3 (atoms relaxed under strains of about 2%, x along a and y in the plane of a and b). Hill's mean of those gives a bulk modulus of 117 GPa and a shear modulus of 62.7 GPa. These numbers may be far off, and don't count as results."]}, "run_times": {"this_calculation": ["r²SCAN relaxation in a fixed cell for the elastic constants, 5 runs (8 atoms, 2,645 k-points, spin-polarised): from 51 s (3 steps) to 5.3 min (5 steps) on 16 vCPUs, summing to 13 min.", "r²SCAN0 relaxation in a fixed cell for the elastic constants, 5 runs (8 atoms, 162 k-points, spin-polarised): from 3.2 min (4 steps) to 8.6 min (5 steps) on 16 vCPUs, summing to 25 min.", "r²SCAN single point for the elastic constants, 9 runs (8 atoms, spin-polarised): from 8 s (162 k-points) to 20 s (300 k-points) on 4 vCPUs (Intel Xeon), summing to 1.8 min.", "r²SCAN single point for the elastic constants, 5 runs (8 atoms, 2,645 k-points, spin-polarised): 14 to 98 s each on 16 vCPUs, summing to 3.5 min.", "r²SCAN0 single point for the elastic constants, 4 runs (8 atoms, 300 k-points, spin-polarised): 64 s to 6.7 min each on 16 vCPUs, summing to 12 min.", "Together these used 14 vCPU-hours."]}}